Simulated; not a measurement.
{"material": "amorphous Si₆₄N₂₂H₁₄ at 2.447 g/cm³", "family": "covalent amorphous films", "design": {"base": "Si", "second": "H", "second_percent": 14, "third": "N", "third_percent": 22, "fourth": null, "fourth_percent": 0, "packing": 99}, "nominal_atomic_percent": {"H": 14.0, "N": 22.0, "Si": 64.0}, "method": "One cell of this glass, which learned potentials quenched from the melt and DFT then relaxed. One cell's values scatter about the glass's. Springs hindered gas molecules from forming while it was hot, and where there is Si they also hinder any O from bonding to C or H. The density is an input. So fast a quench leaves far more dangling bonds than a real film has, and the composition may really crystallise or unmix. VASP then calculated the cells in r²SCAN+rVV10 at one k-point, without spin. A cell counts as relaxed if no force is over 0.15 eV/Å. A learned potential proposes how the ions follow a strain or a field, and directions in which it slides are pinned. That can leave one cell's modulus a fifth too high. The moduli are Voigt's averages, an upper bound. Neighbours are counted within 0.4 Å of the sum of their covalent radii but not across four-membered rings, and their means are over the atoms other than hydrogen. The mean bond length averages each kind of bond's median, and leaves out bonds to hydrogen. The formation energy is from the elements' crystals and molecules, whose runs had their own cutoff and k-meshes, with no correction. The electrons' responses are plain r²SCAN's. The spectrum is of independent electrons on a finer mesh, with the empty bands raised by HSE06's shift. The index is at 633 nm, from ε∞ in a finite field, with that spectrum's dispersion. A defect's absorption can pull a cell's index below √ε∞.", "check_against_measurements": {"summary": "Against measurements on deposited films, at their measured densities, this method's mean error, and its root-mean-square error in a change, were: Young's modulus 15% high and 31% (9 cases, and 4 with no value); index 31% high and 76% (10 cases, and 7 with no value); dielectric constant κ 4% low and 23% (13 cases, and 1 with no value). Over amorphous materials of all sorts, they were 1% high and 2% for 50 bond lengths, and 1% high and 13% for 53 coordination numbers. The index did no better than predicting no change. No formation energy or thermal conductivity was compared.", "properties": {"Young's modulus": {"bar": "missed, with an error in a change of 31%, against a bar of 22% and 143% for predicting no change", "least_change_taken_as_resolved": "37%"}, "dielectric constant κ": {"bar": "missed, with an error in a change of 23%, against a bar of 15% and 40% for predicting no change", "least_change_taken_as_resolved": "27%"}, "mean bond length": {"bar": "missed, with an error in a change of 2.7% among films, against a bar of 2% and 22% for predicting no change", "least_change_taken_as_resolved": "4%"}, "mean coordination number": {"bar": "missed, with an error in a change of 13% (15% among films), against a bar of 10% and 69% for predicting no change", "least_change_taken_as_resolved": "17%"}}, "failed": {"refractive index": "an error in a change of 76%, against a bar of 3.5% and 18% for predicting no change"}}, "atoms_in_the_cell": {"H": 15, "N": 25, "Si": 71}, "density_g_per_cm3": 2.447, "youngs_modulus_gpa": 128.359, "mean_coordination": 3.719, "mean_bond_length_angstrom": 2.087, "formation_energy_ev_per_atom": -0.269, "pressure_gpa": 1.768, "static_dielectric_constant": 13.058, "refractive_index": 3.562, "bulk_modulus_gpa": 84.412, "shear_modulus_gpa": 51.485, "electronic_dielectric_constant": 10.677, "hse06_gap_between_levels_at_gamma_ev": 1.016, "failures": [], "structure_from_the_learned_potential": {"cubic_cell_side_angstrom": 11.699, "positions_angstrom": {"H": [[11.064, 3.19, 1.905], [8.633, 5.289, 9.339], [9.165, 1.06, 9.944], [9.214, 4.653, 1.913], [7.196, 0.056, 9.369], [9.581, 11.381, 0.138], [8.062, 2.012, 1.74], [3.164, 10.083, 9.422], [8.165, 9.658, 2.143], [0.909, 11.698, 2.235], [11.059, 1.834, 9.514], [2.391, 8.212, 9.098], [0.43, 11.272, 4.121], [6.765, 7.64, 7.976], [3.964, 9.557, 11.316]], "N": [[9.501, 6.035, 11.484], [5.026, 0.191, 10.751], [9.498, 3.103, 11.634], [5.113, 4.176, 9.976], [5.813, 9.422, 9.448], [1.506, 0.338, 9.609], [4.574, 6.807, 9.137], [6.325, 10.017, 0.531], [7.092, 4.66, 0.336], [0.208, 4.429, 11.442], [7.236, 7.365, 1.428], [5.253, 1.66, 8.484], [1.432, 4.698, 8.869], [7.014, 2.251, 10.6], [2.328, 2.819, 10.057], [0.471, 1.679, 0.198], [11.116, 11.352, 7.993], [2.787, 5.411, 11.202], [1.011, 2.158, 7.566], [7.071, 7.026, 10.477], [2.8, 0.812, 0.491], [4.978, 2.656, 0.727], [4.903, 6.302, 0.188], [3.625, 3.594, 7.478], [8.86, 8.88, 11.462]], "Si": [[1.866, 1.407, 10.864], [6.568, 6.326, 0.271], [4.519, 0.363, 7.548], [2.442, 5.465, 4.827], [10.188, 7.798, 3.012], [8.716, 2.423, 10.253], [7.768, 5.043, 4.095], [8.859, 4.034, 8.575], [8.807, 4.597, 0.499], [9.742, 8.115, 8.602], [7.924, 1.667, 6.349], [4.303, 5.666, 10.381], [0.667, 8.601, 5.987], [1.11, 9.287, 1.502], [9.247, 6.816, 6.742], [6.793, 8.674, 4.375], [6.044, 3.469, 11.303], [8.778, 7.383, 10.565], [5.104, 3.381, 8.393], [3.375, 7.617, 8.16], [7.698, 0.844, 2.585], [1.647, 4.361, 10.529], [2.609, 9.568, 5.075], [5.691, 3.744, 4.079], [11.248, 6.062, 11.562], [0.025, 7.485, 9.734], [2.187, 2.859, 2.903], [7.626, 9.0, 0.946], [3.591, 5.603, 1.085], [3.78, 3.709, 5.697], [2.925, 1.682, 4.735], [10.362, 4.799, 6.966], [4.307, 3.61, 2.071], [5.112, 10.138, 3.563], [9.536, 11.608, 3.666], [4.516, 0.963, 0.542], [11.154, 3.036, 0.442], [9.695, 10.512, 8.64], [10.762, 9.977, 2.383], [0.529, 9.533, 10.899], [5.245, 10.162, 10.901], [10.206, 8.288, 5.248], [9.999, 1.739, 5.204], [7.932, 11.079, 7.164], [4.412, 8.855, 6.528], [4.767, 0.296, 5.101], [3.098, 9.005, 2.894], [5.946, 11.256, 1.746], [2.557, 11.111, 8.561], [9.924, 10.184, 11.022], [2.142, 3.237, 8.346], [2.531, 6.72, 2.83], [1.469, 1.187, 1.561], [7.057, 3.789, 7.209], [6.164, 1.01, 9.779], [0.588, 2.16, 5.879], [6.073, 7.71, 9.266], [5.838, 10.19, 7.845], [0.378, 7.047, 1.861], [7.166, 5.902, 6.162], [6.564, 1.622, 4.454], [1.88, 6.769, 6.613], [0.219, 1.023, 8.659], [7.919, 7.117, 2.995], [5.344, 7.087, 5.283], [9.985, 4.034, 4.691], [0.466, 5.834, 8.075], [8.611, 10.018, 5.184], [0.742, 10.502, 7.221], [0.672, 4.007, 4.369], [1.382, 11.571, 5.235]]}}, "structure_relaxed_by_dft": {"cubic_cell_side_angstrom": 11.699, "positions_angstrom": {"H": [[11.036, 3.171, 1.918], [8.644, 5.273, 9.343], [9.175, 1.056, 9.946], [9.237, 4.662, 1.911], [7.209, 0.029, 9.374], [9.549, 11.431, 0.133], [8.095, 2.027, 1.735], [3.128, 10.091, 9.421], [8.154, 9.668, 2.138], [0.912, 11.693, 2.253], [11.029, 1.851, 9.53], [2.404, 8.204, 9.146], [0.475, 11.308, 4.1], [6.77, 7.676, 7.95], [3.92, 9.539, 11.305]], "N": [[9.502, 6.056, 11.481], [5.021, 0.19, 10.759], [9.499, 3.122, 11.614], [5.11, 4.173, 9.974], [5.796, 9.423, 9.444], [1.511, 0.358, 9.585], [4.567, 6.806, 9.121], [6.287, 10.023, 0.541], [7.092, 4.665, 0.32], [0.207, 4.434, 11.455], [7.236, 7.371, 1.394], [5.252, 1.657, 8.491], [1.468, 4.702, 8.884], [7.013, 2.243, 10.598], [2.33, 2.816, 10.074], [0.475, 1.681, 0.2], [11.111, 11.356, 7.993], [2.787, 5.418, 11.214], [0.995, 2.176, 7.576], [7.067, 7.008, 10.444], [2.802, 0.807, 0.502], [4.98, 2.65, 0.733], [4.903, 6.312, 0.174], [3.635, 3.573, 7.471], [8.81, 8.916, 11.422]], "Si": [[1.869, 1.394, 10.864], [6.566, 6.33, 0.245], [4.521, 0.361, 7.549], [2.412, 5.479, 4.844], [10.18, 7.719, 3.006], [8.712, 2.42, 10.251], [7.742, 5.053, 4.105], [8.85, 4.02, 8.572], [8.806, 4.615, 0.498], [9.757, 8.108, 8.614], [7.936, 1.65, 6.354], [4.301, 5.668, 10.369], [0.675, 8.617, 5.977], [1.139, 9.308, 1.604], [9.259, 6.817, 6.751], [6.819, 8.635, 4.361], [6.042, 3.468, 11.3], [8.765, 7.4, 10.558], [5.121, 3.379, 8.393], [3.363, 7.638, 8.165], [7.716, 0.848, 2.558], [1.653, 4.361, 10.548], [2.622, 9.541, 5.061], [5.687, 3.738, 4.085], [11.256, 6.089, 11.564], [0.047, 7.522, 9.746], [2.171, 2.859, 2.888], [7.605, 9.017, 0.93], [3.603, 5.626, 1.084], [3.761, 3.726, 5.694], [2.948, 1.701, 4.717], [10.371, 4.801, 6.998], [4.303, 3.627, 2.059], [5.151, 10.125, 3.571], [9.544, 11.555, 3.618], [4.512, 0.959, 0.548], [11.15, 3.035, 0.447], [9.693, 10.493, 8.66], [10.723, 9.892, 2.28], [0.483, 9.541, 11.057], [5.208, 10.152, 10.9], [10.214, 8.272, 5.228], [9.991, 1.696, 5.179], [7.948, 11.062, 7.177], [4.424, 8.855, 6.534], [4.779, 0.289, 5.103], [3.16, 9.003, 2.873], [5.949, 11.267, 1.761], [2.559, 11.128, 8.545], [9.909, 10.219, 11.032], [2.156, 3.23, 8.365], [2.547, 6.72, 2.848], [1.464, 1.176, 1.561], [7.055, 3.792, 7.2], [6.17, 0.987, 9.777], [0.574, 2.174, 5.89], [6.069, 7.709, 9.245], [5.845, 10.201, 7.84], [0.391, 7.038, 1.881], [7.167, 5.921, 6.188], [6.585, 1.615, 4.442], [1.863, 6.777, 6.635], [0.197, 1.037, 8.677], [7.917, 7.104, 2.963], [5.336, 7.066, 5.281], [9.977, 4.017, 4.71], [0.479, 5.831, 8.103], [8.608, 10.009, 5.186], [0.741, 10.54, 7.185], [0.667, 4.014, 4.346], [1.429, 11.567, 5.214]]}}, "run_times": ["melt and quenches on learned NEPs in LAMMPS, and an anneal on PET-MAD-S 1.6, 6 runs (111 to 112 atoms): 6,137 to 6,366 s each on 4 vCPUs (AMD EPYC).", "r²SCAN+rVV10 relaxation in VASP, 6 runs (111 to 112 atoms): 428 to 1,588 s each on 16 vCPUs (AMD EPYC, Intel Xeon).", "r²SCAN response to a field in VASP, 3 runs (111 atoms): 1,666 to 2,311 s each on 16 vCPUs (AMD EPYC).", "r²SCAN+rVV10 force constants in VASP, 3 runs (111 atoms): 417 to 959 s each on 16 vCPUs (AMD EPYC, Intel Xeon).", "r²SCAN+rVV10 elastic constants in VASP, 6 runs (111 to 112 atoms): 674 to 1,329 s each on 16 vCPUs (AMD EPYC, Intel Xeon).", "HSE06 levels in VASP, 4 runs (111 atoms): 94 to 150 s each on 16 vCPUs (AMD EPYC, Intel Xeon).", "r²SCAN optical spectrum in VASP, 4 runs (111 atoms): 573 to 745 s each on 16 vCPUs (AMD EPYC).", "r²SCAN response to a field in VASP, with no result: 54 s on 16 vCPUs (Intel Xeon)."]}